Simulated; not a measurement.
{"formula": "C13H15NO4", "space_group": "P-1", "property": "Bader charges", "method": {"name": "r²SCAN+rVV10, with Bader's analysis of the density", "program": "our DFT code", "known_error": "In our tests on over 100 crystals, our DFT code's and VASP's mean charges of an element differed by 0.01 e in the median, and by about 0.3 e at most, in perchlorates, where our DFT code's match a calculation with all the electrons."}, "notes": ["Sites are numbered by element in the order of the structure's list, and are given only where an element's atoms differ by 0.05 e or more.", "A Bader charge is not an oxidation state: in a salt it's usually smaller, and in an alloy it also counts how the atoms share the space.", "Our own script averages the atoms' charges, and gives any maximum of the density on a bond between two like atoms of a non-metal or metalloid to those atoms.", "The remaining notes are on the crystal's structure and ground state.", "In a crystal of molecules, the gap in r²SCAN+rVV10 was typically 35 to 45% narrower than by G₀W₀ in our tests."], "values": {"mean_charges_e": {"C": 0.38, "H": 0.06, "O": -1.15, "N": -1.22}, "charges_of_unlike_sites_e": {"C1": 0.42, "C2": 0.04, "C3": -0.01, "C4": 0.54, "C5": 0.33, "C6": 0.6, "C7": 0.03, "C8": 1.25, "C9": 0.33, "C10": 0.56, "C11": -0.01, "C12": 0.44, "C13": 0.46, "H1": 0.08, "H2": 0.05, "H3": 0.05, "H4": 0.08, "H5": 0.04, "H6": 0.06, "H7": 0.09, "H8": 0.04, "H9": 0.08, "H10": 0.05, "H11": 0.06, "H12": 0.07, "H13": 0.03, "H14": 0.03, "H15": 0.04}, "mean_basin_volumes_Å3": {"C": 9.0, "H": 6.4, "O": 13.8, "N": 16.0}}, "structure": {"cell": {"a": 7.211, "b": 8.069, "c": 10.235, "alpha": 91.41, "beta": 101.76, "gamma": 95.85}, "sites": [["C", "2i", 0.0662, 0.2772, 0.3645], ["C", "2i", 0.1718, 0.1089, 0.739], ["C", "2i", 0.19, 0.456, 0.1612], ["C", "2i", 0.1894, 0.5308, 0.2853], ["C", "2i", 0.2152, 0.2653, 0.7872], ["C", "2i", 0.2406, 0.7028, 0.3091], ["C", "2i", 0.2452, 0.5542, 0.0625], ["C", "2i", 0.2523, 0.479, 0.933], ["C", "2i", 0.2863, 0.423, 0.7289], ["C", "2i", 0.2918, 0.8002, 0.2079], ["C", "2i", 0.2957, 0.7256, 0.0846], ["C", "2i", 0.3953, 0.0643, 0.1398], ["C", "2i", 0.4072, 0.7739, 0.5266], ["H", "2i", 0.0232, 0.2387, 0.456], ["H", "2i", 0.059, 0.7342, 0.7173], ["H", "2i", 0.1163, 0.0131, 0.7973], ["H", "2i", 0.1471, 0.3245, 0.1401], ["H", "2i", 0.1727, 0.2001, 0.3411], ["H", "2i", 0.1859, 0.0761, 0.6386], ["H", "2i", 0.1878, 0.4541, 0.6387], ["H", "2i", 0.2831, 0.0597, 0.0497], ["H", "2i", 0.3372, 0.7961, 0.005], ["H", "2i", 0.3813, 0.8262, 0.6193], ["H", "2i", 0.4246, 0.4144, 0.7021], ["H", "2i", 0.4276, 0.1918, 0.1811], ["H", "2i", 0.4434, 0.6461, 0.5407], ["H", "2i", 0.4758, 0.1493, 0.5034], ["H", "2i", 0.4758, 0.9784, 0.884], ["O", "2i", 0.1421, 0.4483, 0.3894], ["O", "2i", 0.1968, 0.3101, 0.9152], ["O", "2i", 0.2343, 0.7764, 0.4291], ["O", "2i", 0.335, 0.9651, 0.2398], ["N", "2i", 0.3041, 0.5518, 0.835]], "relaxed_in": "r²SCAN+rVV10", "starting_structure": "a measured one from the Crystallography Open Database"}, "ground_state": {"method": "r²SCAN+rVV10", "program": "our DFT code", "energy_above_hull_meV_per_atom": 271, "magnetic_order": "none"}, "notes_on_the_results": {"notes": ["The remaining notes are on the crystal's structure and ground state.", "Its volume ends 6% smaller than in the measured structure from which it began. The calculation leaves out thermal and zero-point expansion."]}, "run_times": {"this_property": ["Our DFT code, r²SCAN+rVV10 single point with Bader charges (66 atoms, 75 k-points): 37 s on 16 vCPUs (Intel Xeon)."]}}